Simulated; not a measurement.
{"material": "amorphous SiO₂/largely crystalline HfO₂ with an oxide layer of 75% W and 25% Ce", "family": "dipole layers between amorphous silica and largely crystalline hafnia", "design": {"dopant": "W", "codopant": "Ce", "share": 25}, "added_cations_1e14_per_cm2": {"Ce": 1.81, "W": 5.44}, "method": "Learned potentials made this structure. NEP89 quenched the two films, and PET-MAD relaxed them, and then, with every mass set to 25 u, melted the middle of the stack at 5000 K, held it at 3200 K for 4.5 ps, cooled it to 1400 K in 9 ps and then to 100 K, and relaxed it. r²SCAN at 500 eV (PAW, Γ point, dipole correction) then relaxed it for up to 12 steps, towards 0.12 eV/Å. Atoms tagged 0 stayed where the potentials put them, and those tagged 2 moved as one body. The undoped stacks' and crystalline oxides' values were calculated beforehand in the DFT code, with the same PAW files. A threshold shift is the vacuum step of a blank, which is the same stack with a layer of HfO₂, less this stack's.", "check_against_measurements": "This method missed its check: for six elements, differences between mean shifts were 0.32 V off, where 0.25 was allowed and predicting no change gives 0.44. That supports a large change's direction, and not its size. The other quantities are unchecked. No measured shift was compared for Ce. No measured shift was compared for W.", "limits": "There is no silicon channel, gate metal or fixed charge, and the layer was put at the interface by hand. The potentials have no explicit long-range electrostatics. PET-MAD's energies favour large dipoles more than r²SCAN's do, so it probably exaggerates differences between layers. The slab's free faces can set its gap. The melt's height is fixed by an assumed volume for each oxide, which the added thickness mostly repeats.", "note": "This is one small glass. Its step scatters from glass to glass by 0.6 to 1.2 V, depending on the layer, so only the mean of many is a prediction. A state's shares are as the DFT code divides it among the atoms, and another division would give other shares.", "zero_of_the_shifts": "The blank only adds HfO₂ to HfO₂, which should shift nothing, yet its vacuum step lies 0.26 ± 0.05 V from that of the stack with no layer, for an unknown cause. So the zero of these shifts is unsure by about that much, and those from the blank were mostly more negative than the measured ones.", "threshold_shift_of_all_cells_V": {"mean": -0.38, "standard_error": 0.066, "cells": 123, "mean_from_the_stack_with_no_layer": -0.108}, "left_out_of_the_mean_because": "the gap was under 0.2 eV", "r2SCAN": {"vacuum_step_hafnia_less_silica_eV": -2.544, "slab_gap_eV": 0.157, "highest_filled_state_shares": {"O": 0.96, "Si": 0.04, "Hf": 0.0, "W": 0.0, "Ce": 0.0}, "lowest_empty_state_shares": {"O": 0.04, "Si": 0.0, "Hf": 0.0, "W": 0.0, "Ce": 0.95}, "threshold_shift_V": 0.918, "largest_force_left_eV_per_angstrom": 0.073, "dopants": {"Ce": {"effective_coordination_number": 4.43, "oxygen_bond_angstrom": 2.224, "share_of_its_oxygens_on_Si": 0.09, "share_of_its_oxygens_on_Hf": 0.45}, "W": {"effective_coordination_number": 4.37, "oxygen_bond_angstrom": 1.827, "share_of_its_oxygens_on_Si": 0.24, "share_of_its_oxygens_on_Hf": 0.28}}, "Si_O_Si_bridges": 45, "oxygens_on_one_Si": 7, "O_O_bonds": 0}, "structure_from_the_learned_potentials": {"cell_angstrom": [10.5, 10.5, 31.0], "elements": "O Si O O O O O O O O O O O Si Si Si O O Si Si O O O O Si Si O Si Si O Si O Si O O O O Si O Si Si O O O Si O O O O O Si O O O O O O O Si O Si O Si O O Si Si Si Si O O O O Hf O O O Hf O O O Hf O O Hf O O Hf Hf O O Hf O O O O Hf O O O O Hf Hf O Hf O Hf Hf O Hf O O O Hf O O Hf O O Hf O O O Hf Hf O Hf O O O O Hf Hf O O Hf O O O O O Hf O O O O O O O O O O W O O O O O O W O W O O O W W Ce O O O O Ce W", "tags": "100110001110111100110010000011100110110001111101011010011110000111001100121121222111221122211111122121222221211212221121221121112212211221112221111111111111111111111111111111", "positions_angstrom": [[9.565, 4.291, 14.482], [8.002, 7.991, 6.355], [7.133, 3.147, 7.726], [7.881, 6.556, 9.731], [0.762, 4.321, 10.031], [8.863, 3.274, 5.818], [6.727, 7.056, 5.968], [1.797, 2.548, 8.805], [8.94, 9.0, 13.053], [8.753, 5.451, 16.814], [2.267, 6.258, 11.111], [3.029, 1.208, 6.891], [0.354, 10.113, 11.673], [6.128, 9.437, 13.243], [5.984, 6.374, 12.481], [1.716, 6.888, 12.478], [7.755, 9.486, 5.693], [6.931, 1.698, 5.469], [3.542, 2.816, 11.567], [3.21, 9.528, 12.615], [6.109, 5.636, 8.101], [7.339, 0.576, 7.83], [5.863, 5.728, 11.0], [2.779, 5.827, 8.707], [5.842, 5.8, 6.514], [6.678, 1.872, 8.596], [9.803, 2.257, 8.274], [6.895, 0.259, 6.271], [4.704, 9.181, 9.852], [0.226, 7.424, 12.181], [8.544, 8.854, 14.607], [10.271, 7.116, 8.486], [10.006, 3.238, 6.955], [2.246, 0.244, 12.97], [4.911, 1.955, 11.574], [5.298, 10.439, 6.273], [3.47, 4.021, 10.48], [6.157, 1.002, 11.183], [10.113, 4.796, 7.401], [2.876, 5.554, 7.107], [8.895, 7.682, 9.145], [7.065, 1.927, 10.175], [6.762, 0.281, 12.517], [4.572, 9.746, 13.481], [9.96, 8.812, 11.813], [8.802, 7.296, 15.121], [8.03, 8.326, 7.94], [2.302, 1.876, 11.262], [1.516, 6.285, 6.522], [6.148, 7.989, 12.42], [1.059, 1.072, 11.997], [4.183, 9.732, 8.439], [5.871, 10.196, 10.281], [0.881, 2.665, 6.306], [4.234, 6.1, 6.383], [9.216, 8.65, 10.381], [2.595, 8.099, 13.057], [3.587, 9.278, 11.02], [2.26, 5.041, 10.052], [3.01, 3.944, 6.914], [10.464, 6.344, 7.062], [6.355, 4.455, 5.699], [4.367, 0.51, 7.477], [1.895, 5.713, 13.599], [10.472, 1.86, 10.853], [6.274, 6.402, 9.547], [2.219, 2.569, 7.225], [7.271, 3.165, 6.113], [0.375, 2.726, 9.574], [5.358, 7.738, 9.528], [9.401, 7.14, 6.056], [5.075, 1.674, 8.379], [9.138, 7.703, 20.287], [9.164, 10.127, 25.103], [3.309, 1.315, 19.48], [0.373, 2.082, 21.8], [5.664, 8.664, 23.709], [9.172, 5.96, 21.387], [2.164, 0.887, 23.523], [2.165, 3.412, 23.711], [7.414, 0.921, 25.479], [7.317, 8.662, 20.338], [3.958, 4.669, 21.672], [9.316, 9.914, 15.563], [7.413, 7.545, 23.999], [3.912, 6.172, 25.47], [5.794, 7.293, 19.787], [4.132, 3.276, 20.046], [2.164, 10.129, 25.104], [3.915, 8.98, 25.53], [9.162, 0.881, 23.52], [5.799, 0.841, 21.457], [7.456, 2.126, 21.848], [8.465, 10.188, 19.445], [2.459, 9.495, 20.63], [7.298, 7.329, 21.906], [7.404, 3.494, 20.056], [3.914, 0.921, 25.474], [2.164, 8.662, 23.712], [5.394, 9.732, 20.374], [5.665, 6.138, 23.518], [2.224, 5.711, 21.422], [3.914, 2.296, 24.004], [9.164, 3.407, 23.714], [5.664, 4.881, 25.1], [7.411, 3.731, 25.529], [3.912, 7.548, 24.001], [0.194, 3.398, 19.85], [7.413, 8.979, 25.526], [4.008, 8.31, 19.929], [2.4, 6.946, 19.735], [0.415, 3.728, 25.529], [7.44, 4.837, 21.647], [5.665, 10.13, 25.103], [9.166, 8.658, 23.711], [0.411, 6.169, 25.479], [0.626, 8.325, 20.137], [3.966, 7.292, 21.809], [9.167, 6.131, 23.518], [1.948, 0.835, 21.288], [2.158, 6.136, 23.52], [3.915, 3.731, 25.529], [5.828, 2.077, 19.926], [9.11, 0.766, 21.269], [0.414, 7.542, 24.004], [2.249, 4.136, 19.873], [5.676, 5.932, 21.416], [8.857, 8.392, 17.568], [0.415, 8.978, 25.531], [7.413, 6.172, 25.471], [7.483, 10.074, 21.767], [2.164, 4.88, 25.102], [7.413, 2.294, 24.005], [0.617, 7.223, 21.839], [5.647, 4.611, 19.884], [0.414, 2.293, 24.003], [5.664, 3.414, 23.709], [7.057, 3.815, 15.454], [3.865, 1.848, 21.817], [0.172, 9.985, 21.313], [5.667, 0.888, 23.522], [9.164, 4.879, 25.103], [0.412, 0.919, 25.475], [9.067, 4.703, 19.755], [4.593, 3.715, 15.255], [0.391, 4.762, 21.457], [7.263, 5.747, 13.312], [6.947, 9.193, 14.619], [10.007, 2.059, 16.142], [0.783, 6.812, 16.168], [0.791, 9.532, 18.346], [4.172, 3.631, 17.898], [7.656, 5.49, 15.137], [6.96, 3.52, 17.978], [9.008, 2.17, 19.748], [2.203, 0.988, 16.789], [0.169, 6.651, 18.646], [3.348, 5.837, 15.906], [3.51, 9.334, 18.189], [0.218, 3.007, 14.837], [4.675, 5.9, 13.391], [9.778, 6.92, 17.088], [6.334, 6.302, 15.815], [3.359, 3.524, 13.027], [0.946, 1.319, 19.418], [3.442, 4.881, 14.338], [5.638, 3.164, 16.798], [2.08, 5.2, 17.57], [0.443, 1.961, 13.375], [5.663, 1.468, 16.727], [1.781, 3.791, 15.358], [0.586, 3.947, 17.934], [9.407, 0.162, 17.533], [2.322, 0.233, 18.308]]}, "structure_after_r2SCAN": {"cell_angstrom": [10.5, 10.5, 31.0], "elements": "O Si O O O O O O O O O O O Si Si Si O O Si Si O O O O Si Si O Si Si O Si O Si O O O O Si O Si Si O O O Si O O O O O Si O O O O O O O Si O Si O Si O O Si Si Si Si O O O O Hf O O O Hf O O O Hf O O Hf O O Hf Hf O O Hf O O O O Hf O O O O Hf Hf O Hf O Hf Hf O Hf O O O Hf O O Hf O O Hf O O O Hf Hf O Hf O O O O Hf Hf O O Hf O O O O O Hf O O O O O O O O O O W O O O O O O W O W O O O W W Ce O O O O Ce W", "tags": "100110001110111100110010000011100110110001111101011010011110000111001100121121222111221122211111122121222221211212221121221121112212211221112221111111111111111111111111111111", "positions_angstrom": [[9.656, 4.271, 14.402], [8.002, 7.991, 6.355], [7.133, 3.147, 7.726], [7.888, 6.56, 9.742], [0.754, 4.318, 10.027], [8.863, 3.274, 5.818], [6.727, 7.056, 5.968], [1.797, 2.548, 8.805], [8.92, 8.954, 12.987], [8.784, 5.365, 16.72], [2.291, 6.231, 11.097], [3.029, 1.208, 6.891], [0.375, 10.083, 11.638], [6.135, 9.409, 13.206], [6.002, 6.355, 12.408], [1.729, 6.869, 12.448], [7.755, 9.486, 5.693], [6.931, 1.698, 5.469], [3.563, 2.75, 11.481], [3.216, 9.484, 12.605], [6.109, 5.636, 8.101], [7.339, 0.576, 7.83], [5.863, 5.691, 10.948], [2.779, 5.827, 8.707], [5.842, 5.8, 6.514], [6.678, 1.872, 8.596], [9.803, 2.257, 8.274], [6.895, 0.259, 6.271], [4.696, 9.171, 9.847], [0.243, 7.409, 12.153], [8.535, 8.778, 14.529], [10.271, 7.116, 8.486], [10.006, 3.238, 6.955], [2.243, 0.188, 12.977], [4.98, 1.989, 11.59], [5.298, 10.439, 6.273], [3.459, 3.98, 10.437], [6.19, 0.994, 11.188], [10.113, 4.796, 7.401], [2.876, 5.554, 7.107], [8.895, 7.682, 9.145], [7.093, 1.9, 10.168], [6.788, 0.263, 12.524], [4.585, 9.715, 13.456], [9.973, 8.792, 11.771], [8.812, 7.231, 15.048], [8.03, 8.326, 7.94], [2.416, 1.707, 11.166], [1.516, 6.285, 6.522], [6.151, 7.966, 12.375], [1.123, 1.018, 11.934], [4.183, 9.732, 8.439], [5.844, 10.189, 10.316], [0.881, 2.665, 6.306], [4.234, 6.1, 6.383], [9.212, 8.668, 10.359], [2.611, 8.055, 13.069], [3.566, 9.225, 11.011], [2.258, 5.021, 10.029], [3.01, 3.944, 6.914], [10.464, 6.344, 7.062], [6.355, 4.455, 5.699], [4.367, 0.51, 7.477], [1.906, 5.674, 13.554], [10.543, 1.849, 10.841], [6.285, 6.407, 9.522], [2.219, 2.569, 7.225], [7.271, 3.165, 6.113], [0.372, 2.728, 9.553], [5.372, 7.741, 9.525], [9.401, 7.14, 6.056], [5.075, 1.674, 8.379], [9.276, 7.632, 20.088], [9.312, 10.032, 24.849], [3.447, 1.216, 19.228], [0.524, 1.987, 21.541], [5.812, 8.569, 23.456], [9.306, 5.862, 21.138], [2.312, 0.792, 23.269], [2.313, 3.317, 23.458], [7.562, 0.826, 25.225], [7.452, 8.564, 20.106], [4.111, 4.576, 21.436], [9.332, 9.854, 15.459], [7.561, 7.45, 23.746], [4.06, 6.077, 25.217], [5.944, 7.186, 19.528], [4.268, 3.176, 19.803], [2.312, 10.034, 24.85], [4.063, 8.885, 25.277], [9.31, 0.786, 23.266], [5.938, 0.736, 21.214], [7.603, 2.03, 21.593], [8.589, 10.116, 19.242], [2.603, 9.4, 20.339], [7.428, 7.234, 21.659], [7.54, 3.386, 19.801], [4.062, 0.826, 25.221], [2.312, 8.567, 23.458], [5.52, 9.613, 20.171], [5.813, 6.043, 23.264], [2.374, 5.61, 21.18], [4.062, 2.202, 23.75], [9.312, 3.312, 23.461], [5.812, 4.786, 24.846], [7.559, 3.636, 25.276], [4.06, 7.453, 23.747], [0.334, 3.316, 19.621], [7.561, 8.884, 25.272], [4.164, 8.198, 19.664], [2.568, 6.824, 19.467], [0.563, 3.633, 25.276], [7.579, 4.741, 21.405], [5.813, 10.035, 24.849], [9.314, 8.564, 23.458], [0.559, 6.074, 25.226], [0.767, 8.236, 19.894], [4.104, 7.203, 21.552], [9.315, 6.036, 23.265], [2.086, 0.73, 21.024], [2.306, 6.041, 23.267], [4.063, 3.636, 25.275], [5.958, 1.965, 19.695], [9.248, 0.675, 21.041], [0.562, 7.447, 23.751], [2.381, 4.025, 19.661], [5.821, 5.829, 21.165], [9.017, 8.331, 17.454], [0.563, 8.883, 25.277], [7.561, 6.077, 25.217], [7.626, 9.973, 21.538], [2.312, 4.785, 24.849], [7.561, 2.199, 23.751], [0.787, 7.134, 21.581], [5.795, 4.506, 19.64], [0.562, 2.198, 23.75], [5.812, 3.319, 23.455], [7.159, 3.675, 15.226], [4.008, 1.742, 21.568], [0.321, 9.902, 21.059], [5.815, 0.793, 23.268], [9.312, 4.784, 24.849], [0.56, 0.824, 25.221], [9.2, 4.603, 19.525], [4.674, 3.689, 15.086], [0.526, 4.678, 21.223], [7.282, 5.731, 13.239], [6.946, 9.112, 14.585], [10.101, 1.995, 16.037], [0.817, 6.679, 15.972], [0.956, 9.433, 18.093], [4.314, 3.521, 17.698], [7.694, 5.394, 15.035], [7.091, 3.336, 17.741], [9.17, 2.066, 19.499], [2.354, 0.874, 16.54], [0.297, 6.555, 18.473], [3.433, 5.797, 15.803], [3.684, 9.212, 17.918], [0.306, 2.99, 14.753], [4.678, 5.855, 13.285], [9.845, 6.818, 16.934], [6.356, 6.115, 15.782], [3.302, 3.462, 12.94], [1.084, 1.203, 19.139], [3.466, 4.817, 14.206], [5.746, 3.038, 16.564], [2.198, 5.187, 17.404], [0.544, 1.977, 13.298], [5.694, 1.343, 16.459], [1.888, 3.739, 15.271], [0.69, 3.905, 17.724], [9.594, 0.123, 17.386], [2.506, 0.114, 18.052]]}, "run_times": ["melt and quench of 2 cells with the learned potential PET-MAD, 64 runs (174 atoms): 2,205 to 5,605 s each on 4 vCPUs (AMD EPYC, Intel Xeon).", "r²SCAN relaxation, 128 runs (174 atoms): 479 to 16,549 s each on 16 vCPUs (AMD EPYC, Intel Xeon).", "HSE06 single point, 4 runs (174 atoms): 662 to 1,140 s each on 16 vCPUs (AMD EPYC, Intel Xeon)."]}